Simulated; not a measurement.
{"subject": "A step of wet etching: the Si–O bond of Si(C₂H₅)(CH₃)₂–OSiH₃, attacked in water by water, with 3 further water molecules", "context": "The cluster is a free molecule that stands for one site of a silylated oxide or low-k film, with no lattice to hold it. The etchant is met in rinses and every aqueous bath. Clusters and etchants are crossed systematically, so this needn't be a workable etch, and one step's rate isn't a film's etch rate.", "cluster_smiles": "CC[Si:1](C)(C)[O:2][SiH3]", "etchant_smiles": "[OH2:3]", "numbered_atoms": "1 is the centre, 2 leaves it, and 3 or an atom like it attacks. Protons on N, O, S and halogens are free to move, so the names are of the starting forms.", "total_charge": 0, "method": {"search": "A learned potential (OrbMol-v2), with a correction for the solvent that we fitted to DFT, searched at random for the complexes, intermediates and saddles, with protons passing directly or by way of the other molecules. It kept only paths on which the named etchant breaks the named bond, though a water may bind the centre too, and which leave the cluster's other bonds whole. So an attack by another of the molecules, on another bond or on a capping group may be faster. Most of that search ran on a quicker network that we taught to copy the potential, which then refined the lowest. All structures are closed shells, so no path by way of radicals, or of the solid's own electrons and holes, was searched.", "structures_and_vibrations": "B3LYP-D4 in PySCF, in a C-PCM continuum of water with SMD's radii (but at least 2 Å for metals), then converged the lowest candidates, followed each saddle downhill to both its ends by relaxations in short steps, and gave the vibrations, by differences of its forces. Its basis is def2-SVP on H to F, and def2-TZVP on heavier atoms without the main groups' f functions, with diffuse functions on N, chalcogens and halogens. Every structure, vibration and energy here is from DFT or beyond. ", "energies": "Final energies are single points by PySCF, in the def2-TZVPD basis with density fitting, in SMD's continuum of water at 25 °C, with SMD18's radii for Br and I and at least 2 Å for each metal. Elements past Kr have def2's scalar-relativistic core potentials, and there is no other relativity, no spin–orbit coupling and no counterpoise correction. The second continuum is C-PCM, with 1.2 times the van der Waals radii (1.32 Å for H, and at least 2.4 Å for metals) and no surface tensions. The values in a vacuum are on the same structures. There most ions with two or more negative charges don't bind their last electrons, which only the basis holds in. CCSD(T) is a composite estimate of its basis limit in a vacuum, with ωB97M-V's solvation energy added: Hartree–Fock in quadruple zeta, MP2's correlation extrapolated from triple and quadruple zeta (both by PySCF), and Psi4's DLPNO-CCSD(T) less its local MP2 in triple zeta, with its normal cut-offs, but for a tight one on pairs and looser ones on triples. The bases are jun-cc-pV(n+d)Z for H, B to F and Al to Cl, cc-pwCVnZ for the d block, and aug-cc-pwCVnZ less its highest diffuse shell for the heavier p block, with core potentials from Cu on. The d block's outer cores and the heavier p block's d shells are correlated, and other cores are frozen. On 14 small reactions of ours, the local approximation was 0.014 eV (0.6% of their mean size) from canonical CCSD(T) on average, and at most 0.04 eV (3%), and bound every complex a little too weakly.", "charges_and_bond_orders": "Charges, Wiberg's bond orders (both in intrinsic atomic orbitals) and frontier levels are ωB97M-V's in SMD. Atoms are numbered by their lines in that point's own structure, and angles are in degrees.", "free_energies": "A free energy adds to each method's energy the zero-point and thermal terms of a rigid rotor and harmonic oscillator, with Grimme's free-rotor entropy for soft modes, at 1 mol/L. Each state is the lowest arrangement that was found for it, with no symmetry number or entropy of conformers, so values are for one bond. Changes of conformer and of hydrogen bonds, the moves of protons away from an intermediate's centre or within the reactants' and products' complexes, and a metal's uptake of water are all taken to be fast.", "barriers_and_rates": "The barrier is the largest rise in free energy along the path, from the separate reactants, their complex, or any intermediate that is reached before that rise's top. B3LYP-D4, with estimated thermal terms, judges which minima off the path are so reached. But where such a minimum seemed deep enough to raise the barrier, and its way in lay within about 30 kJ/mol of that top, ωB97M-V at 25 °C settles it for all methods. Every method's barrier is along the path that is lowest by ωB97M-V, which needn't be its own lowest. Rates are Eyring's, with no tunnelling or recrossing. The continuum is that of pure water at 25 °C at every temperature, which is a rough stand-in for a hot or concentrated bath, and its own entropy is counted in the energy. Bringing molecules together costs a gas's entropy here, so a barrier from the separate reactants probably grows too fast with temperature, by roughly 15 kJ/mol in 100 K, and these rates give no reliable activation energy."}, "known_errors": "These calculations missed their check against measurements, in every method. On 31 measured rates of molecules in water, ωB97M-V's barriers are 13 kJ/mol (17%) off on average, which is over a hundredfold in rate. It orders 49 of 53 clearly different pairs of molecules' rates rightly, but its differences are about as far off as the measured ones are large. Against 19 etch rates of Si, Ge and their compounds, each taken as one site's barrier, it's 27 kJ/mol (30%) off, and orders only 16 of 21 clear pairs rightly, so it doesn't predict selectivities. Its 22 activation energies are 30 kJ/mol (51%) too low on average. No molecule tested an oxidation, fluoride's attack on Si, or any bond of Si or Ge but Si–O, and nothing tested HfO₂, ZrO₂, a low-k film or any III–V compound but AlN. For Si–O bonds, ωB97M-V's barriers are 13 kJ/mol (19%) too high on average for four methylsiloxanes with H₃O⁺ and OH⁻, but 30 (30%) too low against six etch rates of silica. In our own tests, three new searches in place of the one, with an earlier and less thorough way of following them up, moved 102 barriers by 4 kJ/mol (6%) on average, 13 of them by over 10, and by at most 26. Converging and vibrating the structures again in a triple-zeta basis on every atom moved 21 smaller cases' barriers by 1.2 kJ/mol (1.4%) on average, and by at most 4. The forces leave out the grid's response. Adding it, on a finer grid, moved 34 structures' free energies by 0.3 kJ/mol on average (0.4% of a typical barrier), and by at most 3.", "separate_reactants": {"about": "The zero of every level is the cluster alone at 1 mol/L, and the etchant together with its waters at 13.8 mol/L, which is pure water's 55.3 shared among such clusters, each in the continuum.", "cluster": {"centre": "Si3", "centre's_charge": 1.58, "centre's_neighbours": [{"atoms": "Si3–O6", "group": "O(Si), which leaves", "length_ang": 1.673, "bond_order": 0.7, "charge": -1.01, "hydrogen_bonds_accepted": 0}, {"atoms": "Si3–C2", "group": "CH₂(C)", "length_ang": 1.872, "bond_order": 0.81, "charge": -0.71, "angle_from_the_leaving_atom": 108}, {"atoms": "Si3–C4", "group": "CH₃", "length_ang": 1.865, "bond_order": 0.83, "charge": -0.91, "angle_from_the_leaving_atom": 108}, {"atoms": "Si3–C5", "group": "CH₃", "length_ang": 1.863, "bond_order": 0.84, "charge": -0.91, "angle_from_the_leaving_atom": 106}], "highest_filled_eV": -9.858, "lowest_empty_eV": 1.042}, "etchant_with_its_waters": {"molecules": "4 H₂O", "highest_filled_eV": -11.552}}, "mechanism": "direct: no adduct of the new group was found to lie on the path", "lowest_path_found": [{"point": "the reactants' complex", "molecules": "Si₂C₄H₁₄O + 4 H₂O", "free_energy_at_25_C_kJ_per_mol": {"ωB97M-V": 20.9, "PBE0-D3(BJ)": 18.3, "r²SCAN-D4": 18.8, "LC-ωPBE-D3(BJ)": 20.2, "ωB97M-V in C-PCM": 27.5}, "energy_without_thermal_terms_by_ωB97M-V_kJ_per_mol": -27.0, "centre": "Si3", "centre's_charge": 1.56, "centre's_neighbours": [{"atoms": "Si3–O6", "group": "O(Si), which leaves", "length_ang": 1.688, "bond_order": 0.68, "charge": -0.99, "hydrogen_bonds_accepted": 1}, {"atoms": "Si3–C2", "group": "CH₂(C)", "length_ang": 1.868, "bond_order": 0.82, "charge": -0.7, "angle_from_the_leaving_atom": 107}, {"atoms": "Si3–C4", "group": "CH₃", "length_ang": 1.865, "bond_order": 0.84, "charge": -0.91, "angle_from_the_leaving_atom": 108}, {"atoms": "Si3–C5", "group": "CH₃", "length_ang": 1.861, "bond_order": 0.84, "charge": -0.9, "angle_from_the_leaving_atom": 107}]}, {"point": "saddle 1", "what": "Between the two ends of its descents, Si3–O8 forms and Si3–O6 breaks.", "unstable_mode_per_cm": "92i", "that_mode_mostly_changes": ["Si3–O6"], "free_energy_at_25_C_kJ_per_mol": {"ωB97M-V": 136.1, "PBE0-D3(BJ)": 136.7, "r²SCAN-D4": 132.7, "LC-ωPBE-D3(BJ)": 137.2, "ωB97M-V in C-PCM": 157.9}, "energy_without_thermal_terms_by_ωB97M-V_kJ_per_mol": 98.0, "centre": "Si3", "centre's_charge": 1.53, "centre's_neighbours": [{"atoms": "Si3–O6", "group": "O(Si), which leaves", "length_ang": 2.831, "bond_order": 0.09, "charge": -1.11, "hydrogen_bonds_accepted": 1}, {"atoms": "Si3–C2", "group": "CH₂(C)", "length_ang": 1.868, "bond_order": 0.84, "charge": -0.69, "angle_from_the_leaving_atom": 83}, {"atoms": "Si3–C4", "group": "CH₃", "length_ang": 1.859, "bond_order": 0.88, "charge": -0.88, "angle_from_the_leaving_atom": 81}, {"atoms": "Si3–C5", "group": "CH₃", "length_ang": 1.857, "bond_order": 0.88, "charge": -0.89, "angle_from_the_leaving_atom": 81}, {"atoms": "Si3–O8", "group": "OH₂", "length_ang": 1.813, "bond_order": 0.51, "charge": -0.71, "hydrogen_bonds_accepted": 0, "angle_from_the_leaving_atom": 176}]}, {"point": "the products' complex", "molecules": "SiC₄H₁₂O + SiH₄O + 3 H₂O", "free_energy_at_25_C_kJ_per_mol": {"ωB97M-V": 29.7, "PBE0-D3(BJ)": 24.8, "r²SCAN-D4": 24.5, "LC-ωPBE-D3(BJ)": 29.2, "ωB97M-V in C-PCM": 31.4}, "energy_without_thermal_terms_by_ωB97M-V_kJ_per_mol": -15.8, "centre": "Si3", "centre's_charge": 1.57, "centre's_neighbours": [{"atoms": "Si3–O6", "group": "OH(Si), which leaves", "length_ang": 3.672, "bond_order": 0, "charge": -0.91, "hydrogen_bonds_accepted": 1}, {"atoms": "Si3–C2", "group": "CH₂(C)", "length_ang": 1.874, "bond_order": 0.8, "charge": -0.71}, {"atoms": "Si3–C4", "group": "CH₃", "length_ang": 1.867, "bond_order": 0.83, "charge": -0.9}, {"atoms": "Si3–C5", "group": "CH₃", "length_ang": 1.863, "bond_order": 0.84, "charge": -0.9}, {"atoms": "Si3–O9", "group": "OH", "length_ang": 1.684, "bond_order": 0.72, "charge": -0.89, "hydrogen_bonds_accepted": 1}]}], "barrier": {"at_25_C_kJ_per_mol": {"ωB97M-V": 136.1, "PBE0-D3(BJ)": 136.7, "r²SCAN-D4": 132.7, "LC-ωPBE-D3(BJ)": 137.2, "ωB97M-V in C-PCM": 157.9}, "range_over_the_methods_kJ_per_mol": 25.2, "that_range_as_percent_of_ωB97M-V's_barrier": 19, "by_ωB97M-V_it_runs": "from the separate reactants to saddle 1", "its_parts_by_ωB97M-V_kJ_per_mol": {"energy_in_a_vacuum": 237.8, "the_continuum": -139.7, "zero_point_energy": -1.0, "thermal_enthalpy": 3.5, "minus_T_times_entropy": 35.6}, "the_same_rise_by_the_structures'_B3LYP-D4_kJ_per_mol": 142.0}, "rates": [{"celsius": 25, "barrier_by_ωB97M-V_kJ_per_mol": 136.1, "log10_of_the_rate_per_second_in_pure_water": {"ωB97M-V": -11.0, "PBE0-D3(BJ)": -11.2, "r²SCAN-D4": -10.5, "LC-ωPBE-D3(BJ)": -11.3, "ωB97M-V in C-PCM": -14.9}}, {"celsius": 80, "barrier_by_ωB97M-V_kJ_per_mol": 144.0, "log10_of_the_rate_per_second_in_pure_water": {"ωB97M-V": -8.4, "PBE0-D3(BJ)": -8.5, "r²SCAN-D4": -7.9, "LC-ωPBE-D3(BJ)": -8.6, "ωB97M-V in C-PCM": -11.7}}, {"celsius": 160, "barrier_by_ωB97M-V_kJ_per_mol": 155.6, "log10_of_the_rate_per_second_in_pure_water": {"ωB97M-V": -5.8, "PBE0-D3(BJ)": -5.9, "r²SCAN-D4": -5.4, "LC-ωPBE-D3(BJ)": -6.0, "ωB97M-V in C-PCM": -8.4}}], "net_reaction": {"about": "That bond's reaction with the neutral reagent, between separate molecules in the continuum with no explicit water, each at 1 mol/L but for water, which is pure. Against eight measured equilibria, ωB97M-V's net reactions are 28 kJ/mol (109%) too favourable for the four in which HF replaces a borate's OH, and 6 (47%) off on average for the rest.", "smiles": "CC[Si](C)(C)O[SiH3] + O >> CC[Si](C)(C)O + O[SiH3]", "free_energy_at_25_C_kJ_per_mol": {"ωB97M-V": 8.2, "PBE0-D3(BJ)": 9.1, "r²SCAN-D4": 7.6, "LC-ωPBE-D3(BJ)": 10.9, "CCSD(T)": 9.9, "ωB97M-V in C-PCM": 9.0}, "energy_without_thermal_terms_by_ωB97M-V_kJ_per_mol": 22.7}, "other_saddles_or_held_points": {"about": "These are the structures' own B3LYP-D4 energies, with no thermal terms, above the reactants' complex. None is on the paths above.", "list": [{"between": ["the reactants' complex", "an adduct"], "is_a_saddle": true, "energy_kJ_per_mol": 133.0, "changing_bonds_ang": ["Si–O 1.86", "Si–O 1.95"]}, {"between": ["the products' complex", "an adduct"], "is_a_saddle": true, "energy_kJ_per_mol": 133.8, "changing_bonds_ang": ["Si–O 2.07", "O–H 1.93"]}]}, "starts_in_the_search": 9683, "series": ["Si(CH₃)₂R–OSiH₃, in which what changes is the group R on the centre", "Si(C₂H₅)(CH₃)₂–OSiH₃ with each etchant"], "structures_ang": {"the separate cluster": ["C -1.824 -1.480 0.449", "C -1.328 -0.058 0.755", "Si 0.481 0.246 0.380", "C 0.918 2.033 0.685", "C 1.589 -0.900 1.342", "O 0.741 -0.093 -1.238", "Si 0.178 0.217 -2.743", "H -1.691 -1.732 -0.616", "H -2.895 -1.600 0.682", "H -1.273 -2.235 1.033", "H -1.922 0.684 0.191", "H -1.488 0.182 1.823", "H 0.768 2.293 1.746", "H 1.971 2.233 0.429", "H 0.285 2.703 0.079", "H 1.465 -0.734 2.426", "H 1.354 -1.956 1.130", "H 2.649 -0.728 1.091", "H 0.632 -0.861 -3.654", "H -1.307 0.268 -2.753", "H 0.697 1.518 -3.236"], "the reactants' complex": ["C 0.792 0.253 2.077", "C 0.962 -0.607 0.816", "Si -0.608 -1.417 0.208", "C -1.346 -2.554 1.489", "C -0.340 -2.289 -1.414", "O -1.713 -0.175 -0.079", "Si -3.118 0.394 0.567", "O 0.926 3.242 -0.032", "O 3.242 2.007 -0.844", "O 1.829 0.692 -2.817", "O -0.530 1.750 -1.807", "H 1.734 0.749 2.363", "H 0.463 -0.351 2.939", "H 0.036 1.041 1.928", "H 1.707 -1.405 0.990", "H 1.364 0.003 -0.011", "H -0.654 -3.386 1.700", "H -2.298 -2.987 1.137", "H -1.537 -2.026 2.437", "H 0.415 -3.085 -1.303", "H -1.274 -2.752 -1.773", "H 0.015 -1.588 -2.186", "H -3.430 1.677 -0.104", "H -4.224 -0.569 0.338", "H -2.972 0.619 2.026", "H 0.326 2.728 -0.631", "H 0.673 2.975 0.865", "H 2.455 2.470 -0.461", "H 3.539 1.402 -0.147", "H 1.871 -0.264 -2.665", "H 2.409 1.087 -2.120", "H -0.964 1.057 -1.269", "H 0.251 1.307 -2.218"], "saddle 1": ["C -2.413 0.096 0.164", "C -1.156 0.165 1.046", "Si 0.457 0.220 0.104", "C 0.505 -0.517 -1.601", "C 1.992 0.241 1.149", "O 0.544 -2.522 0.809", "Si -0.724 -3.462 0.553", "O 0.498 1.955 -0.417", "O 0.538 3.796 1.398", "O 2.798 -2.936 -0.403", "O -1.033 2.790 -2.324", "H -2.429 -0.823 -0.443", "H -2.467 0.948 -0.534", "H -3.333 0.109 0.771", "H -1.182 1.074 1.673", "H -1.127 -0.686 1.741", "H 0.312 -1.595 -1.586", "H -0.253 -0.035 -2.240", "H 1.493 -0.340 -2.056", "H 2.886 0.371 0.518", "H 2.100 -0.683 1.729", "H 1.946 1.091 1.851", "H -0.438 -4.926 0.742", "H -1.881 -3.173 1.465", "H -1.292 -3.360 -0.834", "H -0.109 2.269 -1.173", "H 0.524 2.679 0.299", "H -0.046 3.554 2.135", "H 1.418 3.889 1.799", "H 1.901 -2.770 0.050", "H 2.815 -2.319 -1.149", "H -1.962 2.616 -2.099", "H -0.878 2.284 -3.138"], "the products' complex": ["C -1.730 -0.165 -1.469", "C -1.751 -0.357 0.055", "Si -0.400 -1.461 0.740", "C -0.591 -1.625 2.590", "C -0.371 -3.127 -0.094", "O 1.157 1.846 1.094", "Si 0.710 2.420 2.580", "O 1.437 1.595 -3.114", "O 1.099 -0.777 0.395", "O 0.176 2.908 -1.105", "O 2.050 -0.880 -2.146", "H -0.770 0.254 -1.809", "H -2.525 0.520 -1.807", "H -1.872 -1.121 -1.999", "H -2.721 -0.780 0.375", "H -1.672 0.620 0.564", "H -0.570 -0.639 3.084", "H 0.217 -2.239 3.020", "H -1.553 -2.103 2.839", "H -1.326 -3.655 0.064", "H 0.437 -3.758 0.311", "H -0.215 -3.027 -1.180", "H 1.395 1.572 3.581", "H 1.123 3.836 2.751", "H -0.760 2.328 2.771", "H 2.274 2.012 -3.369", "H 0.629 2.439 -1.856", "H 1.197 0.170 0.666", "H 1.700 -0.880 -1.218", "H 0.768 2.269 0.268", "H -0.760 2.672 -1.190", "H 1.685 0.690 -2.788", "H 1.532 -1.558 -2.606"]}, "run_times": ["search by a learned potential (OrbMol-v2) plus a model of solvation (33 atoms): 710 s on 32 vCPUs (AMD EPYC).", "convergence of saddles, with the descents to their ends, by B3LYP-D4 in C-PCM water, in PySCF, 4 runs (33 atoms): 622 to 2,593 s each on 8 vCPUs (AMD EPYC).", "relaxation of the lowest candidates by B3LYP-D4 in C-PCM water, in PySCF, 2 runs (33 atoms): 401 to 417 s each on 8 vCPUs (AMD EPYC).", "vibrations by B3LYP-D4 in C-PCM water, in PySCF, 4 runs (33 atoms): 651 to 950 s each on 32 vCPUs (AMD EPYC, Intel Xeon).", "def2-TZVPD single points in PySCF, in four functionals in SMD water, and in ωB97M-V also in C-PCM and a vacuum, 12 runs (3 to 33 atoms): 18 to 1,562 s each on 4 vCPUs (AMD EPYC, Intel Xeon).", "search by a learned potential (OrbMol-v2) plus a model of solvation, 3 runs (12 to 21 atoms): 25 to 370 s each on 16 vCPUs (AMD EPYC).", "relaxation of the lowest candidates by B3LYP-D4 in C-PCM water, in PySCF, 5 runs (3 to 21 atoms): 17 to 348 s each on 4 vCPUs (AMD EPYC).", "vibrations by B3LYP-D4 in C-PCM water, in PySCF, 2 runs (18 to 21 atoms): 185 to 337 s each on 16 vCPUs (AMD EPYC).", "vibrations by B3LYP-D4 in C-PCM water, in PySCF, 3 runs (3 to 12 atoms): 7 to 235 s each on 4 vCPUs (AMD EPYC, Intel Xeon).", "search by a learned potential (OrbMol-v2) plus a model of solvation, 2 runs (3 to 6 atoms): 10 to 18 s each on 4 vCPUs (AMD EPYC)."]}